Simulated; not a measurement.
{"formula": "CoMnO3", "space_group": "C2/m", "property": "effective masses", "method": {"name": "r²SCAN+U without spin–orbit coupling or phonons, as the bare bands' conductivity masses, averaged over each edge's carriers at 300 K", "program": "The DFT code and BoltzTraP2 26.3.1"}, "notes": ["A carrier's mass is the harmonic mean over directions.", "The distance to the next band is the least at one k-point, among the states within 0.1 eV of the edge.", "A density-of-states mass is that of one band with both spins which would hold as many carriers.", "The moments are held in their order, which a real crystal may have lost at 300 K. Another order, even of nearly the same energy, can halve or double a heavy mass.", "These masses can depend strongly on the U, and with the same U two codes differed by a quarter in one of our tests. Real carriers in such a crystal may hop as small polarons, which are left out.", "Coordinates of k are in the reciprocal axes of the conventional cell.", "The remaining notes are on the crystal's structure and ground state.", "In our tests on oxides, the gap in r²SCAN with a U missed measured ones by 0.5 eV on average, and was about as often too wide as too narrow.", "r²SCAN+U can choose the wrong magnetic order, or give one to a crystal that really has none."], "caution": "Some of these results are doubtful; see the notes after them.", "values": {"electron_mass_mₑ": 2.0, "electron_masses_by_direction_mₑ": {"along b": 1.5, "at 3° from a": 1.9, "at 3° from the normal to the ab plane": 3.4}, "electron_density_of_states_mass_mₑ": 2.6, "effective_density_of_conduction_states_at_300_K_per_cm3": 1e+20, "conduction_bottom_at": "near k = (1, 0.31, −0.03)", "distance_to_the_next_conduction_band_of_its_spin_eV": 0.0, "distance_to_the_conduction_bottom_of_the_other_spin_eV": 0.88, "hole_mass_mₑ": 4.1, "hole_masses_by_direction_mₑ": {"along b": 2.5, "at 3° from c": 4.1, "at 3° from the normal to the bc plane": 12}, "hole_density_of_states_mass_mₑ": 4.4, "effective_density_of_valence_states_at_300_K_per_cm3": 2.3e+20, "valence_top_at": "near k = (0.99, 0.42, −0.5)", "distance_to_the_next_valence_band_of_its_spin_eV": 0.07, "distance_to_the_valence_top_of_the_other_spin_eV": 0.15}, "structure": {"cell": {"a": 10.761, "b": 2.902, "c": 6.707, "beta": 106.61}, "sites": [["Co", "4i", 0.1366, 0, 0.3484], ["Mn", "4i", 0.3437, 0, 0.1756], ["O", "4i", 0.0444, 0, 0.8037], ["O", "4i", 0.2901, 0, 0.87], ["O", "4i", 0.3426, 0, 0.4447]], "relaxed_in": "r²SCAN+U (U = 2.3 eV on Co and 1.7 eV on Mn)", "starting_structure": "a calculated one from the Materials Project"}, "ground_state": {"method": "r²SCAN+U", "program": "dft", "energy_above_hull_meV_per_atom": 85, "magnetic_order": "ferrimagnetic"}, "notes_on_the_results": {"notes": ["The gap of these bands, 1.13 eV, is well under HSE06's, 1.89, but HSE06 can overstate the gaps of such compounds, so either may be the nearer.", "The remaining notes are on the crystal's structure and ground state.", "The crystal's relaxation began in space group P-1 with 10 atoms in the primitive cell, and ended within 0.03 Å of the higher symmetry of space group C2/m.", "The crystal lies 85 meV per atom above another structure of this formula, one from the Materials Project in space group R-3."], "on_the_method": {"known_error": "We have no test on magnets or on bands as narrow as its holes', whose masses depend strongly on the functional and the U, and whose real carriers often hop as small polarons."}}, "run_times": {"this_property": ["r²SCAN+U single point with band energies, 6 runs (10 atoms, 432 k-points, spin-polarised): from 18 s (bands at 126 k-points) to 25 s (bands at 320 k-points) on 16 vCPUs (AMD EPYC), summing to 2.2 min.", "BoltzTraP2, band interpolation and Boltzmann transport (10 atoms, 8 bands, 659 irreducible k-points): 40 s on 4 vCPUs (AMD EPYC).", "Together these used 38 vCPU-minutes."]}}